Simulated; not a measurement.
{"formula": "RbNpO2(NO3)3", "space_group": "R-3c", "property": "electric field gradients and quadrupole couplings", "method": {"name": "r²SCAN+U (U = 1 eV on Np)", "program": "dft", "known_error": "In our tests on 74 crystals, none a known magnet or with a U, 83 quadrupole couplings lay typically 10% from the measured ones, but small ones can be far off, and in four salts with nearly degenerate d orbitals Fe's Mössbauer splittings were mostly 1.6 to 3 times too large."}, "notes": ["The gradients are for atoms at rest. Vzz is the tensor's principal value of largest size. A coupling is the size of eQVzz/h, for the isotope's tabulated quadrupole moment Q (Stone, IAEA, INDC(NDS)-0833, 2021). A site's number counts its element's sites in the structure's order.", "Spin–orbit coupling is left out, which can move the gradients at and beside Np. In our tests it moved some heavy elements' by next to nothing, and Bi's in Bi₂Se₃ by over half.", "The remaining notes are on the crystal's structure and ground state.", "The ground state's moments on neptunium are the spins alone, without the orbital moments that spin–orbit coupling brings. The real moments on neptunium, and their order, may be quite different, or they may vanish.", "With spin–orbit coupling a gap in r²SCAN+U is usually too narrow, so it needn't be nearer the real one than the gap without.", "r²SCAN+U can choose the wrong magnetic order, or give one to a crystal that really has none."], "caution": "Some of these results are doubtful; see the notes after them.", "values": {"sites": {"Rb": {"Vzz_1e21_V_per_m2": -3.29, "asymmetry": 0.04, "isotope": "87Rb", "quadrupole_coupling_size_MHz": 10.6, "highest_NQR_line_MHz": 5.31}, "Np": {"Vzz_1e21_V_per_m2": null}, "N": {"Vzz_1e21_V_per_m2": 0.77, "asymmetry": 0.48, "isotope": "14N", "quadrupole_coupling_size_MHz": 0.382, "highest_NQR_line_MHz": 0.332}, "O1": {"Vzz_1e21_V_per_m2": 1.91, "asymmetry": 0.01, "isotope": "17O", "quadrupole_coupling_size_MHz": 1.18, "highest_NQR_line_MHz": 0.355}, "O2": {"Vzz_1e21_V_per_m2": -20.4, "asymmetry": 0.89, "isotope": "17O", "quadrupole_coupling_size_MHz": 12.6, "highest_NQR_line_MHz": 3.4}, "O3": {"Vzz_1e21_V_per_m2": 21.0, "asymmetry": 0.44, "isotope": "17O", "quadrupole_coupling_size_MHz": 13.0, "highest_NQR_line_MHz": 3.77}}}, "structure": {"cell": {"a": 9.376, "c": 18.852}, "sites": [["Rb", "6b", 0, 0, 0], ["Np", "6a", 0, 0, 0.25], ["N", "18e", 0.3102, 0, 0.25], ["O", "12c", 0, 0, 0.1576], ["O", "18e", 0.4395, 0, 0.25], ["O", "36f", 0.0295, 0.495, 0.9114]], "relaxed_in": "r²SCAN+U (U = 1 eV on Np)", "starting_structure": "a measured one from the Crystallography Open Database"}, "ground_state": {"method": "r²SCAN+U", "program": "dft", "energy_above_hull_meV_per_atom": 0, "magnetic_order": "ferromagnetic", "kind_of_order_is_decided_in_this_method": false}, "notes_on_the_results": {"notes": ["In 10²¹ V/m², Vzz comes out as +116 (asymmetry 0.04) at Np. That isn't given as a value, since the f shell may be partly filled, and this calculation can't be relied on for which of its orbitals are filled.", "By Löwdin's projections, N's p orbital along the axis of Vzz holds 0.98 electrons, and the two across it 1.07 each on average. These counts move charge from anions to cations, so they compare only between sites with like neighbours, and to about 0.03 electron. In our tests an imbalance of under 0.2 electron followed the gradient poorly.", "The gradients are those of the magnetic state, whose order, uneven filling of the orbitals or slight distortion can give a site a gradient or an asymmetry that the structure's symmetry forbids. Where it makes a site's atoms differ, the largest is given. Vzz runs from +0.75 to +0.77 at N. An NQR line leaves out the hyperfine field of that order, which would split it.", "Where the asymmetry is near 1, Vzz's sign and axis say little.", "The remaining notes are on the crystal's structure and ground state.", "The magnetic order is undecided, since the lowest states are too close to rank with confidence.", "An order of the f orbitals strains the crystal by up to 0.3% and shifts atoms by up to 0.02 Å, which is averaged out in the structure that is given.", "The electrons with a U may settle in several states, and this is the lowest that a search found in this cell."]}, "run_times": {"this_property": ["r²SCAN+U single point with electric field gradients (32 atoms, 80 k-points, spin-polarised): 53 s on 16 vCPUs (AMD EPYC).", "r²SCAN+U single point (32 atoms, 80 k-points, spin-polarised): 49 s on 16 vCPUs (AMD EPYC).", "Together these used 27 vCPU-minutes."]}}